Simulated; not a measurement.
{"formula": "Y2NiRhAl4", "space_group": "Amm2", "property": "relaxed structure and formation energy", "method": {"name": "r²SCAN", "program": "dft", "known_error": "On alloys and other crystals with few anions or none in our tests, it missed measured formation enthalpies by 0.05 eV per atom and volumes by 1.5% on average. Its competing phases and elements may have used any of our builds. Put on one zero, their energies agreed within 0.13 meV per atom in nine of ten, but about one magnetic run in fifty ended in another state."}, "notes": ["A learned potential took the relaxation's first steps, and DFT finished it. No distortion of lower symmetry was looked for, except any that an order of spins or orbitals brings, so the crystal may be unstable against one.", "The hull is built from a list of measured and predicted phases of these elements, in the same method. Most of those were relaxed by a learned potential and then loosely by DFT, which in a few left the potential's cell as it was.", "In our tests the cohesive energies of 22 transition metals missed by 0.4 eV per atom on average, and a compound carries its elements' errors in proportion.", "The states at the Fermi level are averaged over about 0.1 eV.", "A label such as Y1 counts that element's sites, in the structure's order.", "The formation energy is relative to hcp Y (ferromagnetic in r²SCAN, unlike the real metal; the moments lower that metal by about 40 meV per Y atom), ferromagnetic fcc Ni, fcc Rh and fcc Al.", "Our list of phases has no other structure of this formula, so none was compared."], "structure": {"cell": {"a": 6.993, "b": 4.093, "c": 10.234}, "sites": [["Y", "2a", 0, 0, 0], ["Y", "2b", 0.5, 0, 0.1218], ["Ni", "2a", 0, 0, 0.2754], ["Rh", "2b", 0.5, 0, 0.8463], ["Al", "4c", 0.1884, 0, 0.7186], ["Al", "4c", 0.298, 0, 0.3996]], "relaxed_in": "r²SCAN", "before_relaxation": {"source": "a calculated one from the Open Quantum Materials Database", "space_group": "Amm2", "cell": {"a": 7.017, "b": 4.119, "c": 10.173}, "sites": [["Y", "2a", 0, 0, 0], ["Y", "2b", 0.5, 0, 0.1255], ["Ni", "2a", 0, 0, 0.2779], ["Rh", "2b", 0.5, 0, 0.8475], ["Al", "4c", 0.1888, 0, 0.7164], ["Al", "4c", 0.2975, 0, 0.4057]]}}, "values": {"formation_energy_eV_per_atom": -0.781, "energy_above_hull_meV_per_atom": 7, "cohesive_energy_eV_per_atom": 4.87, "band_gap_eV": 0.0, "states_at_fermi_level_per_eV_per_atom": 0.57, "unenhanced_sommerfeld_coefficient_mJ_per_K2_per_mol_of_atoms": 1.33, "density_g_per_cm3": 5.07, "volume_Å3_per_atom": 18.31, "magnetic_order": "none", "dimensions_of_bonding": 3, "is_polar": true, "nearest_neighbours_Å": {"Ni–Al": 2.44, "Rh–Al": 2.54, "Y–Ni": 2.82, "Y–Rh": 2.82}, "neighbours": {"Y1": "3 Ni (1 at 2.82 and 2 at 3.08 Å) and 10 Al (4 at 3.10, 2 at 3.17 and 4 at 3.31 Å)", "Y2": "3 Rh (1 at 2.82 and 2 at 3.08 Å) and 10 Al (4 at 3.15, 2 at 3.17 and 4 at 3.37 Å)", "Ni": "6 Al (2 at 2.44 and 4 at 2.50 Å) and 3 Y (1 at 2.82 and 2 at 3.08 Å)", "Rh": "6 Al (2 at 2.54 and 4 at 2.55 Å) and 3 Y (1 at 2.82 and 2 at 3.08 Å)", "Al1": "2 Ni at 2.50 Å, 1 Rh at 2.54 Å, 3 Al (1 at 2.63 and 2 at 2.86 Å) and 5 Y (2 at 3.15, 1 at 3.17 and 2 at 3.31 Å)", "Al2": "1 Ni at 2.44 Å, 2 Rh at 2.55 Å, 3 Al (1 at 2.83 and 2 at 2.86 Å) and 5 Y (2 at 3.10, 1 at 3.17 and 2 at 3.37 Å) [1 more Al at 3.35 Å]"}, "shortest_distances_of_other_pairs_Å": {"Y–Y": 3.71}, "lowest_mixture_of_other_formulas": [{"formula": "YNiAl2", "space_group": "Cmcm", "share_of_atoms": 0.5, "formation_energy_eV_per_atom": -0.681, "structure_is_from": "the Materials Project"}, {"formula": "Y2Rh3Al9", "space_group": "Cmcm", "share_of_atoms": 0.219, "formation_energy_eV_per_atom": -0.894, "structure_is_from": "the Materials Project"}, {"formula": "YRhAl", "space_group": "Pnma", "share_of_atoms": 0.188, "formation_energy_eV_per_atom": -0.956, "structure_is_by_analogy": true}, {"formula": "Y2RhAl3", "space_group": "P6_3/mmc", "share_of_atoms": 0.094, "formation_energy_eV_per_atom": -0.781, "structure_is_from": "Alexandria"}], "energy_above_that_mixture_meV_per_atom": 7}, "notes_on_the_results": {"notes": ["No lower state came from starting with parallel or opposed spins."]}, "run_times": {"relaxation_and_ground_state": ["The learned potential PET-OMat, first guess at the structure, which DFT may not use (8 atoms): 8 s on 4 vCPUs (AMD EPYC).", "r²SCAN single point, 9 runs (8 atoms): from 9 s (240 k-points, light settings) to 24 s (600 k-points) on 4 vCPUs (AMD EPYC), summing to 2.3 min.", "r²SCAN single point, 4 runs (16 atoms, spin-polarised, light settings): from 9 s to 21 s (both of those: 120 k-points) on 16 vCPUs (AMD EPYC), summing to 59 s.", "r²SCAN relaxation, 2 runs (8 atoms): 13 s (300 k-points, 6 steps) and 16 s (600 k-points, 4 steps) on 16 vCPUs (AMD EPYC).", "r²SCAN single point with band energies (8 atoms, 288 k-points, bands at 286 k-points): 10 s on 16 vCPUs (AMD EPYC).", "Together these used 36 vCPU-minutes."]}}